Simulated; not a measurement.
{"material": "amorphous Ge₃₆Si₂₇Te₃₇", "nominal_atomic_percent": {"Ge": 36.0, "Si": 27.0, "Te": 37.0}, "how_its_cells_were_made": "A learned potential (a NEP) cooled 6 melts of about 100 atoms (starting temperature 1200 K) at 0.7 K/ps, under 0.3 GPa, and another, PET-MAD, annealed them. VASP, in r²SCAN+rVV10 without spin, then relaxed each glass's atoms and volume at 0 K. The melts were cooled under a load, which was chosen to bring six trial glasses near their measured densities. So fast a quench leaves more disorder than a real glass has, and the composition may really crystallise or unmix.", "cell": "Number 4 of 6. One cell's values scatter about the glass's.", "atoms_in_the_cell": {"Ge": 36, "Si": 27, "Te": 37}, "structure": {"method": "A learned potential's quench, last relaxed in r²SCAN+rVV10 by our DFT code.", "cubic_cell_side_angstrom": 14.164, "positions_angstrom": {"Ge": [[9.85, 3.15, 0.36], [12.38, 3.97, 5.94], [0.99, 1.17, 3.69], [14.01, 3.36, 12.86], [7.46, 5.08, 11.96], [3.73, 10.71, 1.84], [8.45, 10.97, 4.44], [13.79, 13.65, 4.91], [1.5, 8.05, 4.59], [1.41, 5.4, 7.83], [8.53, 13.27, 13.3], [11.47, 10.26, 12.99], [0.69, 4.44, 5.7], [5.75, 3.1, 11.56], [13.97, 5.17, 9.74], [12.28, 6.96, 6.32], [10.31, 5.46, 6.72], [5.99, 1.86, 13.8], [2.66, 13.66, 12.4], [6.86, 8.59, 10.18], [10.5, 11.14, 9.19], [0.13, 0.8, 6.96], [13.07, 13.85, 0.2], [1.69, 2.25, 5.75], [3.21, 2.98, 10.81], [7.27, 3.67, 8.25], [12.32, 13.61, 12.06], [1.57, 11.5, 12.88], [9.68, 3.94, 8.63], [5.37, 8.57, 5.16], [5.62, 12.36, 1.63], [2.69, 4.73, 0.29], [10.81, 2.8, 4.37], [11.58, 2.39, 2.1], [2.58, 0.92, 0.25], [12.35, 11.37, 11.0]], "Si": [[0.71, 4.86, 1.84], [13.99, 2.71, 2.23], [6.2, 9.61, 7.16], [7.87, 11.85, 2.28], [12.85, 10.1, 0.76], [1.84, 0.89, 10.62], [3.35, 4.0, 8.61], [10.89, 10.97, 4.35], [13.84, 9.63, 4.43], [11.35, 14.14, 1.87], [0.3, 1.63, 0.26], [4.01, 2.77, 0.74], [1.51, 5.76, 3.85], [0.84, 11.65, 4.4], [9.08, 13.72, 1.4], [2.62, 14.13, 2.42], [6.12, 13.6, 13.64], [1.92, 4.46, 12.22], [1.76, 12.0, 2.29], [12.07, 9.49, 2.88], [0.17, 11.88, 0.63], [9.21, 11.0, 13.2], [10.04, 0.1, 11.7], [13.2, 6.32, 1.01], [11.6, 13.25, 4.04], [3.81, 5.52, 3.41], [3.47, 9.47, 3.99]], "Te": [[13.54, 1.63, 10.93], [4.75, 9.83, 9.19], [2.95, 11.28, 5.74], [5.3, 5.99, 5.37], [4.34, 3.06, 3.22], [8.02, 7.98, 7.86], [1.57, 6.68, 11.16], [9.77, 0.48, 5.17], [5.0, 12.98, 11.5], [2.03, 7.89, 7.18], [12.25, 2.18, 7.8], [9.48, 5.97, 10.33], [1.28, 13.42, 8.73], [4.19, 6.68, 1.2], [8.22, 10.8, 10.84], [4.89, 13.98, 3.52], [9.98, 2.61, 11.91], [3.51, 9.87, 13.55], [8.32, 5.28, 0.34], [6.84, 2.81, 5.81], [6.63, 1.55, 9.63], [8.31, 9.7, 0.98], [11.44, 6.97, 2.77], [0.47, 8.33, 0.57], [12.21, 5.43, 13.01], [12.17, 10.0, 6.4], [6.07, 7.31, 12.31], [5.39, 5.43, 8.96], [7.87, 1.83, 1.69], [0.59, 10.33, 10.79], [3.89, 1.95, 7.15], [7.85, 8.44, 4.26], [8.79, 4.49, 4.56], [7.2, 11.89, 6.54], [12.24, 7.11, 9.05], [9.84, 13.76, 9.25], [10.45, 7.93, 12.85]]}}, "density": {"method": "The volume that VASP's r²SCAN+rVV10 gave after the learned potential's quench.", "known_error": "It was about 4% under the measured density in 32 chalcogenide glasses and films.", "g_per_cm3": 4.73}, "thermal_conductivity": {"method": "Calculated by the harmonic theory of Allen and Feldman, in r²SCAN+rVV10 without spin, by our plane-wave PAW DFT code. That relaxed the cell's atoms again at its volume, to 0.003 eV/Å, and found its force constants by perturbation theory, at 300 eV and Γ. They were interpolated to 4×4×4 wavevectors, with the long-ranged forces of the Born charges. A mode's diffusivity sums its couplings to the others by the heat flux, and we gave that sum's delta function a Gaussian's standard deviation of 0.48 meV, which is four spacings of the lower half of the modes. The modes have Bose–Einstein statistics, and the structure is frozen at every temperature. Anharmonicity, the long free paths of sound waves, any electrons' heat and a film's interfaces are left out.", "known_error": "It usually reads low, and it failed its check on changes. For about 35 chalcogenide glasses and films at room temperature, it gave a median of about 0.75 of the measured value, and 0.6 to 1.15 for eight in ten. Most bulk selenides read about 0.7, as did Ge₂Sb₂Te₅, the best-measured film, while one laboratory's films and two Te-rich glasses mostly read high. It followed the changes among bulk Ge–Ga–Se glasses, but among like tellurides it did worse than assuming none. Other temperatures are unchecked, and many such glasses soften or crystallise below 600 K.", "at_300_k_w_per_m_k": 0.17, "along_x_y_and_z_at_300_k_w_per_m_k": [0.176, 0.177, 0.158], "by_temperature_w_per_m_k": {"100 K": 0.149, "150 K": 0.161, "200 K": 0.166, "250 K": 0.169, "300 K": 0.17, "400 K": 0.172, "500 K": 0.173, "600 K": 0.173}}, "dielectric_response": {"method": "Perturbation theory in r²SCAN+rVV10 by our DFT code, on one shifted k-point, with the ions' part from the harmonic modes at Γ. One soft mode can dominate that part in a cell.", "known_error": "These weren't checked against measurements, and defect levels in a quenched cell's gap can inflate them. In 99 chalcogenide cells the electronic constant was a median 6% above that of a method in VASP, and the static one 9%. In this cell, the program warned that the k-points may be too few for this response.", "electronic_dielectric_constant": 16.3, "static_dielectric_constant": 22.5, "mean_born_charges_e": {"Ge": 0.75, "Si": 0.61, "Te": -1.18}}, "run_times": ["r²SCAN+rVV10 relaxation, perturbation theory with a field and Allen–Feldman sums in our DFT code (100 atoms): 869 s on 16 vCPUs (AMD EPYC)."]}